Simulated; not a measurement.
{"formula": "CaZnIrO5", "space_group": "C2/c", "property": "relaxed structure and formation energy", "method": {"name": "r²SCAN", "program": "our DFT code", "known_error": "On oxides and halides in our tests, it missed measured formation enthalpies by 0.07 eV per atom and volumes by 1% on average. Its competing phases and elements may have used any of our builds. Put on one zero, their energies agreed within 0.13 meV per atom in nine of ten, but about one magnetic run in fifty ended in another state."}, "notes": ["The values with spin–orbit coupling rest on a further run, with no atom moved and the spins started along c. All the others leave it out. In our tests on six compounds, our DFT code and VASP differed by 0.01 eV per atom on average in the coupling's effect on the formation energy.", "The hull is built from a list of measured and predicted phases of these elements, in the same method. Most of those were relaxed by a learned potential and then loosely by DFT, which in a few left the potential's cell as it was.", "In our tests the cohesive energies of 22 transition metals missed by 0.4 eV per atom on average, and a compound carries its elements' errors in proportion.", "A label such as O1 counts that element's sites, in the structure's order.", "The formation energy is relative to fcc Ca, hcp Zn, fcc Ir and O₂ molecules.", "Our list of phases has no other structure of this formula, so none was compared.", "Its gap is called direct or indirect in the zone of the magnetic cell, which is twice as large as the crystal's primitive cell and folds its bands.", "Its band edges weren't searched for again with spin–orbit coupling, so its gap with that may be too wide. Its two gaps alone don't show whether spin–orbit coupling has inverted the bands.", "With spin–orbit coupling a gap in r²SCAN is usually too narrow, unless the bands are inverted, so it needn't be nearer the real one than the gap without.", "The magnetic orders were compared without spin–orbit coupling, which is strong on Ir, and can change which is lowest.", "r²SCAN can choose the wrong magnetic order, or give one to a crystal that really has none."], "caution": "Some of these results are doubtful; see the notes after them.", "structure": {"cell": {"a": 6.428, "b": 9.24, "c": 7.143, "beta": 111.55}, "sites": [["Ca", "4e", 0, 0.3434, 0.25], ["Zn", "4e", 0, 0.6863, 0.25], ["Ir", "4a", 0, 0, 0], ["O", "4e", 0, 0.0808, 0.25], ["O", "8f", 0.1131, 0.1871, 0.6022], ["O", "8f", 0.1946, 0.4453, 0.9433]], "relaxed_in": "r²SCAN", "before_relaxation": {"source": "a calculated one from the Alexandria database", "space_group": "C2/c", "cell": {"a": 6.845, "b": 9.363, "c": 7.419, "beta": 116.6}, "sites": [["Ca", "4e", 0, 0.3219, 0.25], ["Zn", "4e", 0, 0.6978, 0.25], ["Ir", "4a", 0, 0, 0], ["O", "4e", 0, 0.0677, 0.25], ["O", "8f", 0.096, 0.2027, 0.58], ["O", "8f", 0.2019, 0.4555, 0.9073]]}}, "values": {"formation_energy_eV_per_atom": -1.603, "energy_above_hull_meV_per_atom": 42, "cohesive_energy_eV_per_atom": 4.71, "band_gap_eV": 0.39, "gap_is_direct": false, "least_direct_gap_eV": 0.52, "density_g_per_cm3": 6.36, "volume_Å3_per_atom": 12.33, "magnetic_order": "antiferromagnetic", "kind_of_order_is_decided_in_this_method": true, "net_moment_μB_per_formula_unit": 0.0, "formation_energy_with_spin_orbit_eV_per_atom": -1.614, "band_gap_with_spin_orbit_eV": 0.25, "dimensions_of_bonding": 3, "is_polar": false, "nearest_neighbours_Å": {"Zn–O": 1.89, "Ir–O": 1.91, "Ca–O": 2.33}, "neighbours": {"Ca": "9 O (5 at 2.33 to 2.45 and 4 at 2.76 to 3.04 Å)", "Zn": "4 O (2 at 1.89 and 2 at 1.92 Å) [ZnO₄ tetrahedron, angles 101 to 121°]", "Ir": "6 O (2 at 1.91, 2 at 1.92 and 2 at 1.94 Å) [IrO₆ octahedron, angles 83 to 97°]", "O1": "2 Ir at 1.94 Å (135° apart) and 1 Ca at 2.43 Å", "O2": "1 Zn at 1.89 Å, 1 Ir at 1.91 Å (Zn–O–Ir 127°) and 2 Ca at 2.33 and 2.76 Å", "O3": "1 Zn at 1.92 Å, 1 Ir at 1.92 Å (Zn–O–Ir 132°) and 2 Ca at 2.45 and 3.04 Å"}, "shortest_distances_of_other_pairs_Å": {"Ca–Zn": 3.17, "Ca–Ir": 3.38, "Zn–Ir": 3.4, "Ir–Ir": 3.57}, "lowest_mixture_of_other_formulas": [{"formula": "Ca2Ir2O7", "space_group": "Fd-3m", "share_of_atoms": 0.688, "formation_energy_eV_per_atom": -1.795, "structure_is_from": "Alexandria"}, {"formula": "ZnO", "space_group": "P6_3mc", "share_of_atoms": 0.25, "formation_energy_eV_per_atom": -1.636, "structure_is_from": "the Materials Project"}, {"formula": "O2", "space_group": "C2/m", "share_of_atoms": 0.062, "formation_energy_eV_per_atom": -0.028, "structure_is_from": "the Materials Project"}], "energy_above_that_mixture_meV_per_atom": 42}, "notes_on_the_results": {"notes": ["DFT reaches this structure both by itself and after a learned potential has taken the relaxation's first steps. No distortion of lower symmetry was looked for, except any that an order of spins or orbitals brings, so the crystal may be unstable against one.", "Through its 9 O, Ca shares edges with 4 Ca, 3 Zn and 4 Ir, and corners with 2 Zn and 2 Ir. Through its 4 O, Zn shares edges with 3 Ca, and corners with 2 Ca and 4 Ir. Through its 6 O, Ir shares edges with 4 Ca, and corners with 2 Ca, 4 Zn and 2 Ir (Ir–O–Ir 135°).", "Without a U, the gap in r²SCAN of a compound with moments on an open d shell can be several times too narrow."]}, "run_times": {"relaxation_and_ground_state": ["The learned potential PET-MAD, first guess at the structure, which DFT may not use (16 atoms): 15 s on 4 vCPUs (Intel Xeon).", "Our DFT code, r²SCAN single point, 3 runs (16 atoms): from 14 s (150 k-points, light settings) to 16 s (45 k-points, spin-polarised) on 4 vCPUs (AMD EPYC), summing to 46 s.", "Our DFT code, r²SCAN single point, 22 runs (spin-polarised): from 9 s (16 atoms, 150 k-points, light settings) to 35 s (32 atoms, 90 k-points, light settings) on 16 vCPUs (AMD EPYC), summing to 6.6 min.", "Our DFT code, r²SCAN relaxation, 5 runs (spin-polarised): from 13 s (16 atoms, 84 k-points, 2 steps) to 34 s (32 atoms, 50 k-points, 6 steps) on 16 vCPUs (AMD EPYC), summing to 2.3 min.", "Our DFT code, r²SCAN single point with band energies, 3 runs (32 atoms, spin-polarised): from 17 s (45 k-points, bands at 15 k-points) to 70 s (96 k-points, bands at 137 k-points) on 16 vCPUs (AMD EPYC), summing to 2.0 min.", "Our DFT code, r²SCAN+SOC single point with band energies (32 atoms, 45 k-points, bands at 15 k-points): 57 s on 16 vCPUs (AMD EPYC).", "Together these used 3.2 vCPU-hours."]}}